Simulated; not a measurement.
{"formula": "Cs2LiScI6", "space_group": "P-3m1", "property": "band gap", "method": {"name": "HSE06, without phonons or spin–orbit coupling, but for the values that name the coupling", "program": "dft", "known_error": "In our tests on 150 semiconductors to which it gave 1 to 4 eV, HSE06 missed the measured gap by 0.3 eV on average, and was up to about 1 eV too narrow in ionic ones."}, "notes": ["The change that spin–orbit coupling makes to the gap is from HSE06 made self-consistent with it.", "In our tests on 16 gaps under 4 eV, HSE06 with the coupling was 0.2 eV narrower than measured on average, and it can be 1 eV narrower in an ionic crystal."], "structure": {"cell": {"a": 8.154, "c": 6.892}, "sites": [["Cs", "2d", "1/3", "2/3", 0.2553], ["Li", "1a", 0, 0, 0], ["Sc", "1b", 0, 0, 0.5], ["I", "6i", 0.166, 0.834, 0.7437]], "relaxed_in": "r²SCAN+rVV10", "starting_structure": "a calculated one from the Materials Cloud three-dimensional crystals database, as copied in the data set Massive Atomic Diversity"}, "values": {"band_gap_eV": 3.27, "gap_type": "direct", "valence_top_at": "Γ", "conduction_bottom_at": "Γ", "least_direct_gap_eV": 3.27, "band_gap_with_spin_orbit_eV": 3.14, "least_direct_gap_with_spin_orbit_eV": 3.14}, "ground_state": {"method": "r²SCAN+rVV10", "program": "dft", "energy_above_hull_meV_per_atom": 0, "band_gap_eV": 2.48, "band_gap_with_spin_orbit_eV": 2.39, "magnetic_order": "none"}, "run_times": {"this_property": ["HSE06 single point with band energies (10 atoms, 36 k-points, bands at 3 k-points): 28 s on 16 vCPUs (AMD EPYC).", "HSE06 single point (10 atoms, 12 k-points): 10 s on 16 vCPUs (AMD EPYC).", "HSE06+SOC single point (10 atoms, 12 k-points): 50 s on 16 vCPUs (AMD EPYC).", "Together these used 23 vCPU-minutes."]}}